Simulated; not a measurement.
{"formula": "Pt2Bi3", "space_group": "R-3c", "property": "relaxed structure and formation energy", "method": {"name": "r²SCAN+rVV10", "program": "dft"}, "notes": ["A learned potential took the relaxation's first steps, and DFT finished it. No distortion of lower symmetry was looked for, except any that an order of spins or orbitals brings, so the crystal may be unstable against one.", "The values with spin–orbit coupling rest on a further run, with no atom moved. All the others leave it out. In our tests on four compounds of Pb, formation energies lay 0.12 eV per atom below measured enthalpies on average without the coupling, and 0.03 below with it.", "The hull is built from a list of measured and predicted phases of these elements, in the same method. Most of those were relaxed by a learned potential and then loosely by DFT, which in a few left the potential's cell as it was.", "In our tests the cohesive energies of 22 transition metals missed by 0.4 eV per atom on average, and a compound carries its elements' errors in proportion.", "Without spin–orbit coupling, which lowers free atoms of Tl, Pb, Bi and Po, the cohesive energy is too high.", "The states at the Fermi level are averaged over about 0.1 eV.", "The formation energy is relative to fcc Pt and rhombohedral Bi.", "Our list of phases has no other structure of this formula, so none was compared."], "structure": {"cell": {"a": 7.241, "c": 16.891}, "sites": [["Pt", "12c", 0, 0, 0.1574], ["Bi", "18e", 0.3261, 0, 0.25]], "relaxed_in": "r²SCAN+rVV10", "before_relaxation": {"source": "a calculated one from the Alexandria database", "space_group": "R-3c", "cell": {"a": 7.324, "c": 17.197}, "sites": [["Pt", "12c", 0, 0, 0.1586], ["Bi", "18e", 0.3279, 0, 0.25]]}}, "values": {"formation_energy_eV_per_atom": -0.194, "energy_above_hull_meV_per_atom": 78, "cohesive_energy_eV_per_atom": 4.17, "band_gap_eV": 0.0, "states_at_fermi_level_per_eV_per_atom": 0.42, "unenhanced_sommerfeld_coefficient_mJ_per_K2_per_mol_of_atoms": 0.99, "density_g_per_cm3": 13.21, "volume_Å3_per_atom": 25.57, "magnetic_order": "none", "formation_energy_with_spin_orbit_eV_per_atom": -0.101, "band_gap_with_spin_orbit_eV": 0.0, "states_at_fermi_level_with_spin_orbit_per_eV_per_atom": 0.44, "dimensions_of_bonding": 3, "is_polar": false, "nearest_neighbours_Å": {"Pt–Bi": 2.74}, "neighbours": {"Pt": "6 Bi (3 at 2.74 and 3 at 2.83 Å) and 1 Pt at 3.13 Å", "Bi": "4 Pt (2 at 2.74 and 2 at 2.83 Å)"}, "shortest_distances_of_other_pairs_Å": {"Bi–Bi": 3.68}, "lowest_mixture_of_other_formulas": [{"formula": "PtBi2", "space_group": "Pbca", "share_of_atoms": 0.6, "formation_energy_eV_per_atom": -0.274, "structure_is_from": "the Materials Project"}, {"formula": "PtBi", "space_group": "P6_3/mmc", "share_of_atoms": 0.4, "formation_energy_eV_per_atom": -0.27, "structure_is_from": "the Materials Project"}], "energy_above_that_mixture_meV_per_atom": 78}, "notes_on_the_results": {"notes": ["The relaxed crystal is itself among the listed phases, one from Alexandria.", "No lower state came from starting with parallel spins."], "on_the_method": {"known_error": "On compounds with a large volume per atom in our tests, it missed measured formation enthalpies by 0.06 eV per atom and volumes by 1.7% on average. Its competing phases and elements may have used any of our builds. Put on one zero, their energies agreed within 0.13 meV per atom in nine of ten, but about one magnetic run in fifty ended in another state."}}, "run_times": {"relaxation_and_ground_state": ["The learned potential PET-MAD, first guess at the structure, which DFT may not use (10 atoms): 14 s on 4 vCPUs (AMD EPYC).", "r²SCAN+rVV10 single point, 5 runs (10 atoms): from 8 s (5×5×5 k-mesh, light settings) to 21 s (7×7×7 k-mesh) on 4 vCPUs, summing to 72 s.", "r²SCAN+rVV10 relaxation (10 atoms, 175 k-points, 5 steps): 9 s on 16 vCPUs (AMD EPYC).", "r²SCAN+rVV10 single point with band energies (10 atoms, 6×6×6 k-mesh, bands at 111 k-points): 10 s on 16 vCPUs (AMD EPYC).", "r²SCAN+rVV10 single point with density of states (10 atoms, 4×4×4 k-mesh, 8×8×8 k-mesh for the density of states): 7 s on 16 vCPUs (Intel Xeon).", "r²SCAN+rVV10+SOC single point with density of states (10 atoms, 4×4×4 k-mesh, 8×8×8 k-mesh for the density of states): 20 s on 16 vCPUs (AMD EPYC).", "Together these used 18 vCPU-minutes."]}}